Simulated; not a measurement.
{"material": "Pd(111) on Nb₂O₅(110) (B-type pentoxide structure)", "family": "metal films on oxides and halides", "design": {"metal": "Pd(111)", "substrate": "Nb2O5(110)"}, "interface": "Pd(111) on Nb₂O₅(110) (B-type pentoxide structure)", "metal_structure": "fcc", "model": "A clean film on a clean face, at 0 K. It is strained to a common cell with at least six of its atoms to a layer, and never to a smaller one or a multiple of that, even where the two lattices match, so it usually meets the face at many different sites. The work of adhesion is the work to part them, or twice the metal's surface energy if that is less. The contact angle follows from it by the Young–Dupré equation.", "method": "r²SCAN+rVV10 with PAW at 450 eV, in the DFT code. The learned potential PET-MAD searched for the face's reconstruction and the film's placing, and DFT relaxed the lowest that it found, with the ceramic's lower half held and the film's outer layers rigid. There is no dipole correction. Each material's crystal and surface energy, and an insulator's band edges, were calculated once beforehand, and aren't among this design's timed runs.", "check_against_measurements": {"summary": "The work of adhesion was compared with published wetting, mostly read at second hand (Harding 1970, Ogino 1973, Li 1992, Gladkikh 2015, and others). Nearly all is of liquid drops, whose works were divided by 0.78, the median ratio of the liquids' measured tensions to the calculated surface energies. On 46 pairs, changes were 0.73 J/m² off, against 0.84 for predicting none, but changes of substrate alone were no better than predicting none, and Fe, Co and Ni on silica came out about 1 J/m² too low. So the least change is supported only for a change of metal. A single contact angle, fitted to all pairs, does better, at 0.60. Pairs that reacted in the laboratory were left out, though some are allowed here, such as Ti on MgO. The angle was not scored, and the height and the barrier are unchecked. Three pairs that were found later, on Y₂O₃ and BaTiO₃, were missed by 0.4 to 0.6 J/m², and leave those figures nearly as they are. Only 16 of the listed crystals were compared, so the rest are unchecked, as are films of Sb, Bi and compounds.", "properties": {"work of adhesion": {"bar": "missed, with an error in a change of 0.73 J/m² where at most 0.45 was allowed, and 73% of signs right where 80% were needed", "least_change_taken_as_resolved": "0.8 J/m²"}}, "failed": {"a work of adhesion's change between two substrates": "an error in a change of 0.68 J/m², against a bar of 0.45 and 0.60 for predicting no change"}}, "known_limit": "The work to part is the strained film's, while the metal's surface energy is the unstrained one. The contact angle, the cap on the work of adhesion and any interface energy therefore mix the two, and may be biased where the strain changes the film's area by over 5%, as it does in this cell. The size of that bias wasn't calculated.", "warnings": ["There is no Hubbard U, and no spin unless the metal is a magnet, so electrons that pass to the oxide's cations are poorly described."], "work_of_adhesion_J_per_m2": 1.15, "work_to_part_J_per_m2": 1.15, "work_to_part_before_sides_relax_J_per_m2": 1.42, "work_to_part_by_PET_MAD_J_per_m2": 0.82, "contact_angle_degrees": 113, "metal_surface_energy_J_per_m2": 1.89, "ceramic_surface_energy_mean_of_both_faces_J_per_m2": 1.24, "first_layer_above_highest_ceramic_atom_angstrom": 2.0, "first_layer_to_nearest_ceramic_atom": {"Pd–O": {"least_angstrom": 2.08, "mean_angstrom": 2.72}, "Pd–Nb": {"least_angstrom": 2.65, "mean_angstrom": 3.27}}, "in_the_top_angstrom_of_a_cell_of_the_bare_face": "2 O and 1 Nb", "area_angstrom2": 110.4, "film_principal_strains": [0.049, 0.0028], "angle_as_laid_between_film_shortest_in_plane_bond_and_face_shortest_repeat_degrees": 0.0, "k_mesh": [5, 2, 1], "electron_barrier_with_HSE06_edges_eV": 1.68, "ceramic_HSE06_gap_on_its_mesh_eV": 4.18, "barrier_range_over_the_middle_atoms_eV": 0.71, "barrier_definition": "The bulk's HSE06 conduction edge, lined up on the electrostatic potential at the slab's middle atoms, less the slab's r²SCAN+rVV10 Fermi level. The range is the span of those atoms' line-ups. That span is between single sites of a thin, relaxed slab, and isn't the mean's error. In 173 test designs the innermost atoms alone moved the mean by at most about 0.25 eV.", "bulk_HSE06_and_r2SCAN_edges_seconds_on_16_CPUs": 34, "crystals": ["Nb₂O₅ is indexed in C2/c, with a = 12.775 Å, b = 4.868 Å, c = 5.549 Å, β = 105.1°, as DFT relaxed it. It started from the Crystallography Open Database's entry 1528678, which PET-MAD relaxed first."], "structure_relaxed_by_PET_MAD": {"cell_angstrom": [[5.549, 0.0, 0.0], [0.568, 19.892, 0.0], [0.0, 0.0, 28.066]], "elements": ["O", "O", "O", "Nb", "Nb", "Nb", "O", "O", "O", "O", "O", "O", "O", "O", "O", "Nb", "Nb", "Nb", "O", "O", "O", "O", "O", "O", "Nb", "Nb", "Nb", "O", "O", "O", "O", "O", "O", "O", "O", "O", "Nb", "Nb", "Nb", "O", "O", "O", "O", "O", "O", "Nb", "Nb", "Nb", "O", "O", "O", "O", "O", "O", "O", "O", "O", "Nb", "Nb", "Nb", "O", "O", "O", "O", "O", "O", "Nb", "Nb", "Nb", "O", "O", "O", "O", "O", "O", "O", "O", "O", "Nb", "Nb", "Nb", "O", "O", "O", "Pd", "Pd", "Pd", "Pd", "Pd", "Pd", "Pd", "Pd", "Pd", "Pd", "Pd", "Pd", "Pd", "Pd", "Pd", "Pd", "Pd", "Pd", "Pd", "Pd", "Pd", "Pd", "Pd", "Pd", "Pd", "Pd", "Pd", "Pd", "Pd", "Pd", "Pd", "Pd", "Pd", "Pd", "Pd", "Pd", "Pd", "Pd", "Pd", "Pd", "Pd", "Pd", "Pd", "Pd", "Pd", "Pd", "Pd", "Pd", "Pd", "Pd", "Pd", "Pd", "Pd", "Pd", "Pd", "Pd", "Pd", "Pd", "Pd", "Pd", "Pd", "Pd", "Pd", "Pd"], "positions_angstrom": [[5.2, 4.59, 5.5], [3.54, 11.22, 5.5], [1.88, 17.851, 5.5], [0.198, 2.82, 6.123], [4.086, 9.451, 6.123], [2.426, 16.082, 6.123], [0.238, 0.98, 5.635], [4.127, 7.611, 5.635], [2.467, 14.241, 5.635], [2.701, 0.565, 6.574], [1.041, 7.196, 6.574], [4.93, 13.827, 6.574], [1.877, 3.055, 6.653], [5.766, 9.686, 6.653], [4.106, 16.317, 6.653], [4.892, 6.073, 6.728], [3.232, 12.704, 6.728], [1.572, 19.334, 6.728], [4.564, 2.692, 7.504], [2.904, 9.323, 7.504], [1.244, 15.953, 7.504], [3.436, 5.454, 7.614], [1.776, 12.084, 7.614], [5.664, 18.715, 7.614], [2.927, 1.779, 7.975], [1.267, 8.409, 7.975], [5.156, 15.04, 7.975], [0.596, 5.135, 8.11], [4.485, 11.765, 8.11], [2.825, 18.396, 8.11], [1.062, 0.92, 8.455], [4.951, 7.551, 8.455], [3.291, 14.182, 8.455], [3.86, 0.566, 9.093], [2.2, 7.197, 9.093], [0.54, 13.828, 9.093], [2.033, 5.09, 9.238], [0.373, 11.721, 9.238], [4.262, 18.351, 9.238], [2.501, 3.235, 9.247], [0.841, 9.866, 9.247], [4.73, 16.496, 9.247], [5.317, 2.903, 10.287], [3.664, 9.528, 10.324], [2.009, 16.17, 10.299], [0.166, 1.114, 10.198], [4.032, 7.729, 10.2], [2.373, 14.378, 10.192], [3.893, 5.542, 10.28], [2.245, 12.159, 10.306], [0.595, 18.805, 10.281], [1.141, 5.228, 10.966], [5.048, 11.871, 10.978], [3.408, 18.512, 10.976], [1.669, 1.059, 11.267], [5.529, 7.665, 11.267], [3.883, 14.308, 11.258], [4.775, 4.4, 11.502], [3.155, 11.043, 11.524], [1.501, 17.699, 11.506], [4.427, 0.737, 11.752], [2.728, 7.346, 11.775], [1.087, 14.002, 11.748], [3.21, 3.524, 12.155], [1.625, 10.097, 12.187], [5.517, 16.8, 12.197], [2.895, 0.13, 12.535], [1.184, 6.737, 12.54], [5.09, 13.397, 12.514], [0.351, 3.126, 12.924], [4.334, 9.822, 12.962], [2.69, 16.46, 12.906], [5.032, 5.619, 12.871], [3.41, 12.272, 12.909], [1.765, 18.917, 12.882], [1.976, 5.332, 13.808], [5.947, 12.013, 13.764], [4.293, 18.683, 13.812], [1.985, 3.38, 13.561], [0.421, 10.054, 13.607], [4.293, 16.709, 13.604], [2.598, 1.484, 13.896], [0.856, 8.053, 13.922], [4.824, 14.764, 13.874], [4.745, 19.518, 15.859], [3.789, 36.994, 16.044], [4.926, 24.618, 15.886], [3.506, 22.098, 15.901], [7.488, 19.569, 15.921], [6.595, 36.984, 15.957], [4.984, 29.57, 15.962], [3.612, 27.111, 15.952], [7.695, 24.67, 15.882], [6.248, 22.14, 15.896], [5.136, 34.526, 15.941], [3.679, 32.041, 15.85], [7.814, 29.586, 15.986], [6.371, 27.16, 15.892], [7.922, 34.555, 15.932], [6.462, 32.043, 15.881], [6.048, 20.504, 18.081], [5.19, 37.907, 18.166], [6.251, 25.505, 18.098], [4.774, 22.993, 18.097], [3.286, 20.498, 18.126], [7.947, 37.926, 18.175], [6.372, 30.462, 18.147], [4.934, 27.957, 18.152], [3.488, 25.47, 18.14], [7.555, 23.024, 18.098], [6.51, 35.403, 18.154], [5.053, 32.92, 18.11], [3.604, 30.478, 18.151], [7.708, 27.957, 18.168], [3.737, 35.379, 18.161], [7.823, 32.917, 18.109], [7.455, 21.374, 20.32], [5.997, 18.887, 20.32], [7.598, 26.347, 20.32], [6.139, 23.86, 20.32], [4.681, 21.374, 20.32], [3.223, 18.887, 20.32], [7.74, 31.32, 20.32], [6.281, 28.833, 20.32], [4.823, 26.347, 20.32], [3.365, 23.86, 20.32], [7.882, 36.293, 20.32], [6.424, 33.806, 20.32], [4.965, 31.32, 20.32], [3.507, 28.833, 20.32], [5.107, 36.293, 20.32], [3.649, 33.806, 20.32], [4.634, 19.716, 22.566], [3.744, 37.122, 22.566], [4.776, 24.689, 22.566], [3.318, 22.203, 22.566], [7.408, 19.716, 22.566], [6.518, 37.122, 22.566], [4.918, 29.662, 22.566], [3.46, 27.176, 22.566], [7.55, 24.689, 22.566], [6.092, 22.203, 22.566], [5.06, 34.635, 22.566], [3.602, 32.149, 22.566], [7.692, 29.662, 22.566], [6.234, 27.176, 22.566], [7.834, 34.635, 22.566], [6.376, 32.149, 22.566]]}, "structure_relaxed_by_DFT": {"cell_angstrom": [[5.549, 0.0, 0.0], [0.568, 19.892, 0.0], [0.0, 0.0, 28.066]], "elements": ["O", "O", "O", "Nb", "Nb", "Nb", "O", "O", "O", "O", "O", "O", "O", "O", "O", "Nb", "Nb", "Nb", "O", "O", "O", "O", "O", "O", "Nb", "Nb", "Nb", "O", "O", "O", "O", "O", "O", "O", "O", "O", "Nb", "Nb", "Nb", "O", "O", "O", "O", "O", "O", "Nb", "Nb", "Nb", "O", "O", "O", "O", "O", "O", "O", "O", "O", "Nb", "Nb", "Nb", "O", "O", "O", "O", "O", "O", "Nb", "Nb", "Nb", "O", "O", "O", "O", "O", "O", "O", "O", "O", "Nb", "Nb", "Nb", "O", "O", "O", "Pd", "Pd", "Pd", "Pd", "Pd", "Pd", "Pd", "Pd", "Pd", "Pd", "Pd", "Pd", "Pd", "Pd", "Pd", "Pd", "Pd", "Pd", "Pd", "Pd", "Pd", "Pd", "Pd", "Pd", "Pd", "Pd", "Pd", "Pd", "Pd", "Pd", "Pd", "Pd", "Pd", "Pd", "Pd", "Pd", "Pd", "Pd", "Pd", "Pd", "Pd", "Pd", "Pd", "Pd", "Pd", "Pd", "Pd", "Pd", "Pd", "Pd", "Pd", "Pd", "Pd", "Pd", "Pd", "Pd", "Pd", "Pd", "Pd", "Pd", "Pd", "Pd", "Pd", "Pd"], "positions_angstrom": [[5.2, 4.59, 5.5], [3.54, 11.22, 5.5], [1.88, 17.851, 5.5], [0.198, 2.82, 6.123], [4.086, 9.451, 6.123], [2.426, 16.082, 6.123], [0.238, 0.98, 5.635], [4.127, 7.611, 5.635], [2.467, 14.241, 5.635], [2.701, 0.565, 6.574], [1.041, 7.196, 6.574], [4.93, 13.827, 6.574], [1.877, 3.055, 6.653], [5.766, 9.686, 6.653], [4.106, 16.317, 6.653], [4.892, 6.073, 6.728], [3.232, 12.704, 6.728], [1.572, 19.334, 6.728], [4.564, 2.692, 7.504], [2.904, 9.323, 7.504], [1.244, 15.953, 7.504], [3.436, 5.454, 7.614], [1.776, 12.084, 7.614], [5.664, 18.715, 7.614], [2.927, 1.779, 7.975], [1.267, 8.409, 7.975], [5.156, 15.04, 7.975], [0.596, 5.135, 8.11], [4.485, 11.765, 8.11], [2.825, 18.396, 8.11], [1.062, 0.92, 8.455], [4.951, 7.551, 8.455], [3.291, 14.182, 8.455], [3.86, 0.566, 9.093], [2.2, 7.197, 9.093], [0.54, 13.828, 9.093], [2.033, 5.09, 9.238], [0.373, 11.721, 9.238], [4.262, 18.351, 9.238], [2.501, 3.235, 9.247], [0.841, 9.866, 9.247], [4.73, 16.496, 9.247], [5.332, 2.916, 10.249], [3.671, 9.544, 10.283], [2.022, 16.186, 10.276], [0.154, 1.115, 10.179], [4.019, 7.738, 10.181], [2.365, 14.381, 10.18], [3.885, 5.544, 10.262], [2.231, 12.163, 10.298], [0.59, 18.807, 10.276], [1.137, 5.222, 10.949], [5.04, 11.865, 10.958], [3.409, 18.513, 10.962], [1.658, 1.053, 11.245], [5.513, 7.649, 11.247], [3.865, 14.288, 11.243], [4.75, 4.383, 11.484], [3.136, 11.032, 11.518], [1.495, 17.69, 11.508], [4.41, 0.763, 11.716], [2.709, 7.359, 11.735], [1.062, 14.02, 11.72], [3.193, 3.511, 12.107], [1.63, 10.076, 12.169], [5.526, 16.79, 12.176], [2.894, 0.136, 12.517], [1.186, 6.712, 12.512], [5.095, 13.379, 12.514], [0.314, 3.118, 12.895], [4.296, 9.809, 12.916], [2.663, 16.476, 12.891], [5.013, 5.607, 12.846], [3.39, 12.271, 12.89], [1.755, 18.937, 12.868], [1.973, 5.326, 13.748], [5.932, 11.986, 13.7], [4.296, 18.692, 13.752], [1.949, 3.372, 13.515], [0.382, 10.011, 13.57], [4.272, 16.715, 13.581], [2.598, 1.504, 13.856], [0.811, 8.034, 13.866], [4.791, 14.773, 13.819], [4.736, 19.517, 15.795], [3.794, 36.98, 15.986], [4.939, 24.616, 15.854], [3.511, 22.08, 15.85], [7.48, 19.553, 15.862], [6.583, 36.974, 15.901], [5.004, 29.58, 15.907], [3.621, 27.133, 15.909], [7.706, 24.64, 15.829], [6.251, 22.124, 15.852], [5.139, 34.498, 15.877], [3.691, 32.029, 15.795], [7.809, 29.607, 15.919], [6.372, 27.152, 15.845], [7.923, 34.54, 15.888], [6.47, 32.048, 15.812], [6.051, 20.501, 18.028], [5.194, 37.926, 18.104], [6.255, 25.51, 18.046], [4.767, 22.997, 18.044], [3.295, 20.502, 18.065], [7.949, 37.93, 18.105], [6.379, 30.476, 18.086], [4.94, 27.965, 18.098], [3.483, 25.48, 18.08], [7.558, 23.032, 18.042], [6.501, 35.406, 18.095], [5.058, 32.931, 18.052], [3.612, 30.487, 18.091], [7.711, 27.97, 18.101], [3.732, 35.383, 18.106], [7.823, 32.911, 18.05], [7.453, 21.387, 20.244], [5.994, 18.901, 20.244], [7.595, 26.36, 20.244], [6.136, 23.874, 20.244], [4.678, 21.387, 20.244], [3.22, 18.901, 20.244], [7.737, 31.333, 20.244], [6.279, 28.847, 20.244], [4.82, 26.36, 20.244], [3.362, 23.874, 20.244], [7.879, 36.306, 20.244], [6.421, 33.82, 20.244], [4.963, 31.333, 20.244], [3.504, 28.847, 20.244], [5.105, 36.306, 20.244], [3.646, 33.82, 20.244], [4.631, 19.729, 22.491], [3.741, 37.135, 22.491], [4.773, 24.702, 22.491], [3.315, 22.216, 22.491], [7.405, 19.729, 22.491], [6.516, 37.135, 22.491], [4.915, 29.676, 22.491], [3.457, 27.189, 22.491], [7.547, 24.702, 22.491], [6.089, 22.216, 22.491], [5.057, 34.648, 22.491], [3.599, 32.162, 22.491], [7.69, 29.676, 22.491], [6.231, 27.189, 22.491], [7.832, 34.648, 22.491], [6.373, 32.162, 22.491]]}, "run_times": ["search of a film's placings with PET-MAD (148 atoms): 146 s on 16 vCPUs (AMD EPYC).", "r²SCAN+rVV10 relaxation of a slab, 5 runs (64 to 148 atoms): 57 to 558 s each on 16 vCPUs (AMD EPYC).", "r²SCAN+rVV10 levels of a slab (148 atoms): 207 s on 16 vCPUs (AMD EPYC)."]}